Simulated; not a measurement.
{"formula": "Ag4AuGa", "space_group": "Amm2", "property": "orbital make-up of the electronic states", "method": {"name": "r²SCAN, with Löwdin's projections of the states", "program": "our DFT code", "known_error": "In our tests on 61 crystals, our DFT code and VASP agreed within 0.05 eV on a centre and 1 point on a share nine times in ten, but another choice of orbitals often changes a share by 10 to 60% of itself, and typically moves a centre by 0.1 eV, or by 0.3 for an early metal's d and 0.7 for a metal's p."}, "notes": ["Our DFT code projects the states on free atoms' orbitals, made orthogonal by Löwdin's method, and our own script averages over energy, so counts and shares are approximate.", "A shell's centre is the mean energy of the middle 80% of its filled states, over all its element's atoms, and its marks are the means around their 10% and 90% points. Its count includes its share of the bonds, so a formally empty shell has one too.", "Energies are from the Fermi level, and states are counted down to −12 eV, or −17 for Ga 4s and Ga 4p. A shell may have gaps between its marks, so its centre is a mean and needn't be a level. Weight in a distant band can pull a mark far out, and the centre too.", "Densities of states are of both spins, and are converged to about 5%, except beside narrow peaks and in dips. Those at the Fermi level are averaged over about 0.1 eV, so beside a steep edge they take in its tail.", "These states are calculated without spin–orbit coupling, which would split Au 5d."], "caution": "Some of these results are doubtful; see the notes after them.", "structure": {"cell": {"a": 4.717, "b": 2.917, "c": 14.918}, "sites": [["Ag", "2a", 0, 0, 0], ["Ag", "2a", 0, 0, 0.3365], ["Ag", "2b", 0.5, 0, 0.1107], ["Ag", "2b", 0.5, 0, 0.7831], ["Au", "2a", 0, 0, 0.6695], ["Ga", "2b", 0.5, 0, 0.4456]], "relaxed_in": "r²SCAN", "starting_structure": "a calculated one from the Alexandria database"}, "values": {"filled_shells": {"Ag 4d": {"electrons_per_atom": 9.8, "centre_eV": -4.95, "lower_mark_eV": -6.3, "upper_mark_eV": -3.5}, "Au 5d": {"electrons_per_atom": 9.8, "centre_eV": -4.37, "lower_mark_eV": -6.3, "upper_mark_eV": -2.9}, "Ga 4s": {"electrons_per_atom": 1.4, "centre_eV": -6.33, "lower_mark_eV": -9.2, "upper_mark_eV": -1.3}, "Ga 4p": {"electrons_per_atom": 2.5, "centre_eV": -3.53, "lower_mark_eV": -7.2, "upper_mark_eV": -0.6}}, "states_at_the_fermi_level_per_eV_per_atom": 0.24, "mean_states_per_eV_per_atom_in_ranges_from_the_fermi_level": {"−1.5 to 0 eV": 0.28, "−0.3 to 0 eV": 0.23, "0 to 0.3 eV": 0.26, "0 to 1.5 eV": 0.27}, "shares_at_the_fermi_level_percent": {"Ga 4p": 28, "Ag 4d": 12, "Ga 4s": 7, "Au 5d": 4, "the rest": 49}, "states_at_the_fermi_level_per_eV_per_atom_of_its_element": {"Ag 4d": 0.044, "Au 5d": 0.059, "Ga 4s": 0.098, "Ga 4p": 0.41}}, "ground_state": {"method": "r²SCAN", "program": "our DFT code", "energy_above_hull_meV_per_atom": 55, "magnetic_order": "none"}, "notes_on_the_results": {"notes": ["Within 1.5 eV of the Fermi level the density of states, per eV and atom and averaged over about 0.1 eV, is highest (0.33) at −0.75 eV. Within 1.5 eV of the Fermi level it is lowest (0.23) at −0.20 eV.", "The rest of the states lies in shells that aren't named, such as most elements' outer s, or in no orbital, as between the atoms. At the Fermi level it is so large that the named shells are a poor description. Most metals' empty p shells aren't projected on, so their neighbours' counts and shares take in part of that weight."]}, "run_times": {"this_property": ["Our DFT code, r²SCAN single point with density of states (6 atoms, 1,152 k-points, 7,406-point k-mesh for the density of states): 67 s on 16 vCPUs (AMD EPYC)."]}}